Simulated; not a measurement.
{"material": "amorphous SiO₂/largely crystalline HfO₂ with an oxide layer of Rb, at 10.9×10¹⁴ cations/cm²", "family": "thinner and thicker dipole layers between amorphous silica and largely crystalline hafnia", "design": {"dopant": "Rb", "codopant": null, "share": 50, "cations": 12}, "added_cations_1e14_per_cm2": {"Rb": 10.88}, "method": "Learned potentials made this structure. NEP89 quenched the two films, and PET-MAD relaxed them, and then, with every mass set to 25 u, melted the middle of the stack at 5000 K, held it at 3200 K for 4.5 ps, cooled it to 1400 K in 9 ps and then to 100 K, and relaxed it. r²SCAN at 500 eV (PAW, Γ point, dipole correction) then relaxed it for up to 12 steps, towards 0.12 eV/Å. Atoms tagged 0 stayed where the potentials put them, and those tagged 2 moved as one body. The undoped stacks' and crystalline oxides' values were calculated beforehand in the DFT code, with the same PAW files. A threshold shift is the vacuum step of a blank, which is the same stack with a layer of HfO₂, less this stack's. The blank's layer has as many cations as this one. What HSE06 adds to the blank is taken from a blank with eight. No cell was tested for whether bonds still join the silica to the hafnia.", "check_against_measurements": "At this dose the method failed its check. With La, Al and Y, mean shifts from the blank were 0.37 V off, where predicting no shift gives 0.29, though the three came out in the measured order. From the stack with no layer, which wasn't the check's zero, they were 0.20 V off. The measured values were interpolated or scaled from other doses, and the other elements and quantities are unchecked at this one. No measured shift was compared for Rb.", "limits": "There is no silicon channel, gate metal or fixed charge, and the layer was put at the interface by hand. The potentials have no explicit long-range electrostatics. PET-MAD's energies favour large dipoles more than r²SCAN's do, so it probably exaggerates differences between layers. The slab's free faces can set its gap. The melt's height is fixed by an assumed volume for each oxide, which the added thickness mostly repeats.", "note": "This is one small glass. Its step scatters from glass to glass by 0.6 to 1.2 V, depending on the layer, so only the mean of many is a prediction. A state's shares are as the DFT code divides it among the atoms, and another division would give other shares.", "zero_of_the_shifts": "The blank only adds HfO₂ to HfO₂, which should shift nothing, yet its vacuum step lies 0.41 ± 0.05 V from that of the stack with no layer, for an unknown cause. So the zero of these shifts is unsure by about that much, and those from the blank were mostly more negative than the measured ones.", "threshold_shift_of_all_cells_V": {"mean": -2.973, "standard_error": 0.124, "cells": 98, "mean_from_the_stack_with_no_layer": -2.576}, "r2SCAN": {"vacuum_step_hafnia_less_silica_eV": 2.255, "slab_gap_eV": 2.176, "highest_filled_state_shares": {"O": 0.95, "Si": 0.0, "Hf": 0.04, "Rb": 0.0}, "lowest_empty_state_shares": {"O": 0.65, "Si": 0.28, "Hf": 0.0, "Rb": 0.07}, "threshold_shift_V": -2.816, "largest_force_left_eV_per_angstrom": 0.09, "dopants": {"Rb": {"effective_coordination_number": 5.21, "oxygen_bond_angstrom": 2.903, "share_of_its_oxygens_on_Si": 0.57, "share_of_its_oxygens_on_Hf": 0.52}}, "Si_O_Si_bridges": 43, "oxygens_on_one_Si": 10, "O_O_bonds": 0}, "structure_from_the_learned_potentials": {"cell_angstrom": [10.5, 10.5, 31.0], "elements": "O O Si Si Si O O O Si O O Si O O Si O Si O Si Si O O O O O Si O Si O O O O Si O Si Si O O Si O O O O Si O O O O O O Si O O Si O O O O O O Si O Si O Si Si O O O Si Si O O O O O O O Hf O O Hf O Hf O Hf Hf O Hf O Hf Hf O O Hf O O O Hf O O O O O O Hf O O Hf O O Hf O O Hf O Hf O Hf O Hf Hf Hf O Hf O Hf O O O Hf O O O O O O O O O Hf O O Hf O O O Rb Rb Rb Rb Rb Rb O Rb O Rb Rb O Rb Rb Rb", "tags": "111000111001100110111010000111100000001000100111101011110011111010111000221111211121221112211211222122211221112111112111122122111212121122111112111111111111111111", "positions_angstrom": [[5.386, 9.095, 10.43], [9.4, 0.685, 10.695], [0.498, 6.269, 11.131], [5.177, 0.056, 6.882], [10.236, 8.836, 7.268], [8.065, 0.122, 8.581], [0.86, 9.822, 15.083], [2.388, 9.496, 10.053], [6.546, 0.768, 12.729], [1.141, 4.42, 7.661], [4.697, 5.555, 5.701], [0.744, 10.231, 13.595], [8.104, 1.392, 12.811], [2.021, 5.082, 5.297], [1.091, 3.98, 6.095], [1.13, 7.685, 11.61], [5.098, 7.626, 10.92], [6.965, 6.523, 6.845], [9.041, 9.963, 9.698], [4.761, 5.012, 9.511], [0.99, 6.151, 9.517], [5.476, 10.496, 8.445], [7.887, 6.717, 9.197], [4.266, 1.364, 6.483], [8.49, 2.088, 6.852], [3.159, 6.142, 5.827], [2.283, 10.496, 5.511], [5.251, 0.124, 10.039], [0.832, 5.006, 11.979], [1.419, 1.505, 10.545], [4.748, 6.643, 9.704], [9.384, 10.019, 6.472], [2.674, 8.983, 6.025], [4.204, 9.258, 6.602], [2.622, 1.268, 6.495], [8.585, 3.684, 6.508], [8.774, 4.814, 7.689], [2.877, 6.382, 7.414], [2.37, 0.651, 9.685], [6.706, 0.15, 6.276], [2.934, 7.616, 5.143], [1.292, 8.655, 6.856], [9.818, 9.661, 12.855], [8.154, 0.487, 7.003], [1.854, 2.555, 5.916], [8.256, 8.89, 10.599], [3.174, 4.622, 9.303], [6.426, 9.838, 13.34], [5.404, 4.253, 10.716], [9.471, 7.399, 7.075], [3.383, 2.891, 16.628], [7.084, 4.106, 5.918], [6.595, 7.087, 11.506], [9.472, 0.684, 12.334], [6.271, 0.882, 11.068], [7.125, 3.104, 15.367], [10.009, 3.853, 5.662], [5.543, 4.683, 8.065], [3.749, 7.86, 11.844], [9.304, 6.531, 11.308], [8.025, 7.302, 10.679], [4.431, 3.311, 15.415], [2.351, 8.723, 11.482], [2.164, 1.002, 8.055], [5.771, 2.327, 15.158], [2.068, 5.464, 8.478], [2.067, 9.785, 12.692], [3.918, 1.007, 10.156], [2.957, 1.361, 16.399], [8.352, 6.4, 7.707], [6.032, 5.204, 6.591], [10.206, 9.215, 8.848], [9.432, 3.286, 24.212], [1.926, 10.146, 23.594], [2.574, 2.074, 21.879], [5.225, 3.128, 21.149], [3.42, 9.344, 17.384], [5.675, 6.055, 20.307], [3.369, 8.547, 24.042], [9.9, 8.22, 21.62], [7.579, 4.704, 22.18], [2.188, 8.109, 18.393], [10.011, 8.63, 25.857], [5.954, 3.71, 22.918], [1.957, 1.552, 25.518], [3.138, 1.51, 23.856], [1.694, 4.969, 18.499], [4.86, 5.655, 22.885], [4.426, 0.54, 17.718], [4.186, 3.328, 24.008], [8.744, 1.367, 24.008], [3.205, 9.795, 20.871], [8.478, 6.268, 19.792], [6.868, 4.703, 24.753], [6.105, 10.094, 22.846], [2.44, 5.124, 22.002], [9.823, 6.98, 23.971], [7.27, 7.693, 25.784], [5.994, 6.567, 24.832], [10.353, 5.308, 18.032], [9.937, 10.122, 23.717], [1.562, 3.502, 23.719], [2.038, 8.598, 25.672], [6.911, 2.052, 23.412], [7.748, 8.505, 18.377], [0.683, 6.873, 25.432], [1.78, 6.762, 23.733], [4.629, 0.324, 21.766], [3.834, 6.31, 20.949], [4.262, 2.753, 18.038], [1.949, 4.977, 25.741], [7.386, 9.807, 19.786], [10.113, 1.772, 22.148], [2.6, 6.503, 17.437], [10.041, 10.26, 21.424], [6.547, 8.577, 21.195], [8.777, 5.19, 23.973], [8.594, 6.649, 16.272], [0.867, 3.312, 21.809], [0.302, 8.307, 17.821], [0.735, 6.777, 21.892], [3.08, 5.123, 24.033], [0.569, 3.335, 25.413], [1.41, 3.328, 19.852], [8.439, 8.49, 24.378], [9.953, 1.37, 25.7], [9.213, 7.073, 18.047], [10.24, 5.064, 22.19], [6.145, 0.426, 18.788], [7.436, 10.283, 24.376], [3.594, 2.793, 20.136], [9.973, 5.161, 25.753], [3.362, 0.825, 19.443], [5.454, 8.338, 23.595], [7.532, 6.93, 23.349], [3.007, 8.055, 22.109], [3.999, 6.713, 25.094], [4.365, 10.471, 24.28], [9.203, 0.162, 19.648], [1.583, 6.671, 20.016], [7.26, 6.608, 21.235], [1.294, 9.872, 20.446], [7.929, 0.03, 21.845], [0.745, 10.22, 25.306], [2.108, 3.852, 16.821], [3.776, 8.2, 19.779], [5.629, 1.899, 13.506], [3.968, 9.604, 14.655], [7.1, 2.78, 9.393], [9.592, 4.02, 15.764], [0.761, 0.742, 17.884], [2.957, 3.064, 12.261], [10.358, 3.335, 9.969], [5.615, 0.967, 16.036], [7.731, 3.194, 19.741], [0.272, 1.303, 13.136], [6.997, 4.41, 12.913], [8.154, 10.443, 16.327], [3.52, 4.815, 19.577], [8.059, 7.85, 13.964], [5.56, 6.292, 17.599], [0.986, 7.011, 15.177]]}, "structure_after_r2SCAN": {"cell_angstrom": [10.5, 10.5, 31.0], "elements": "O O Si Si Si O O O Si O O Si O O Si O Si O Si Si O O O O O Si O Si O O O O Si O Si Si O O Si O O O O Si O O O O O O Si O O Si O O O O O O Si O Si O Si Si O O O Si Si O O O O O O O Hf O O Hf O Hf O Hf Hf O Hf O Hf Hf O O Hf O O O Hf O O O O O O Hf O O Hf O O Hf O O Hf O Hf O Hf O Hf Hf Hf O Hf O Hf O O O Hf O O O O O O O O O Hf O O Hf O O O Rb Rb Rb Rb Rb Rb O Rb O Rb Rb O Rb Rb Rb", "tags": "111000111001100110111010000111100000001000100111101011110011111010111000221111211121221112211211222122211221112111112111122122111212121122111112111111111111111111", "positions_angstrom": [[5.431, 9.078, 10.378], [9.535, 0.648, 10.66], [0.562, 6.305, 11.128], [5.177, 0.056, 6.882], [10.236, 8.836, 7.268], [8.065, 0.122, 8.581], [1.046, 9.971, 15.117], [2.436, 9.517, 10.052], [6.666, 0.675, 12.68], [1.141, 4.42, 7.661], [4.697, 5.555, 5.701], [0.896, 10.263, 13.606], [8.221, 1.263, 12.74], [2.021, 5.082, 5.297], [1.091, 3.98, 6.095], [1.203, 7.716, 11.58], [5.164, 7.625, 10.919], [6.965, 6.523, 6.845], [9.052, 9.961, 9.697], [4.766, 5.008, 9.518], [1.004, 6.181, 9.492], [5.476, 10.496, 8.445], [7.933, 6.726, 9.206], [4.266, 1.364, 6.483], [8.49, 2.088, 6.852], [3.159, 6.142, 5.827], [2.283, 10.496, 5.511], [5.296, 0.12, 10.041], [0.954, 5.032, 11.933], [1.5, 1.554, 10.544], [4.791, 6.634, 9.704], [9.384, 10.019, 6.472], [2.674, 8.983, 6.025], [4.204, 9.258, 6.602], [2.622, 1.268, 6.495], [8.585, 3.684, 6.508], [8.774, 4.814, 7.689], [2.877, 6.382, 7.414], [2.425, 0.665, 9.693], [6.706, 0.15, 6.276], [2.934, 7.616, 5.143], [1.292, 8.655, 6.856], [9.999, 9.63, 12.862], [8.154, 0.487, 7.003], [1.854, 2.555, 5.916], [8.286, 8.895, 10.61], [3.18, 4.625, 9.291], [6.458, 9.704, 13.144], [5.396, 4.234, 10.72], [9.471, 7.399, 7.075], [4.081, 2.896, 16.734], [7.084, 4.106, 5.918], [6.648, 7.071, 11.501], [9.615, 0.628, 12.306], [6.335, 0.882, 11.029], [7.737, 2.972, 15.149], [10.009, 3.853, 5.662], [5.543, 4.683, 8.065], [3.814, 7.849, 11.831], [9.377, 6.546, 11.303], [8.079, 7.304, 10.703], [5.122, 3.334, 15.513], [2.437, 8.736, 11.486], [2.164, 1.002, 8.055], [6.342, 2.231, 15.154], [2.068, 5.464, 8.478], [2.211, 9.794, 12.702], [3.97, 1.017, 10.154], [3.63, 1.382, 16.472], [8.352, 6.4, 7.707], [6.032, 5.204, 6.591], [10.206, 9.215, 8.848], [10.236, 3.237, 24.291], [2.73, 10.098, 23.672], [3.366, 2.046, 21.945], [6.007, 3.115, 21.22], [4.022, 9.383, 17.457], [6.424, 6.053, 20.375], [4.172, 8.498, 24.12], [10.663, 8.174, 21.714], [8.358, 4.659, 22.253], [2.854, 8.131, 18.534], [10.814, 8.582, 25.935], [6.749, 3.664, 23.014], [2.76, 1.503, 25.597], [3.941, 1.462, 23.934], [2.393, 4.994, 18.608], [5.65, 5.618, 22.954], [5.125, 0.513, 17.816], [4.99, 3.28, 24.086], [9.547, 1.319, 24.086], [3.949, 9.778, 20.98], [9.22, 6.237, 19.868], [7.671, 4.654, 24.831], [6.892, 10.051, 22.938], [3.224, 5.071, 22.064], [10.626, 6.932, 24.049], [8.073, 7.645, 25.862], [6.798, 6.518, 24.91], [11.056, 5.28, 18.065], [10.741, 10.073, 23.795], [2.365, 3.454, 23.797], [2.841, 8.55, 25.75], [7.717, 2.001, 23.445], [8.459, 8.485, 18.418], [1.487, 6.824, 25.51], [2.584, 6.713, 23.812], [5.412, 0.275, 21.848], [4.595, 6.292, 21.026], [5.011, 2.726, 18.097], [2.753, 4.929, 25.82], [8.109, 9.748, 19.853], [10.895, 1.725, 22.195], [3.269, 6.54, 17.536], [10.783, 10.202, 21.487], [7.333, 8.53, 21.283], [9.58, 5.141, 24.051], [9.252, 6.591, 16.322], [1.658, 3.276, 21.907], [0.965, 8.27, 17.897], [1.505, 6.734, 22.011], [3.884, 5.074, 24.111], [1.372, 3.286, 25.491], [2.153, 3.327, 19.934], [9.243, 8.441, 24.457], [10.756, 1.321, 25.778], [9.885, 7.028, 18.108], [11.021, 5.016, 22.274], [6.868, 0.354, 18.812], [8.24, 10.235, 24.454], [4.371, 2.801, 20.23], [10.777, 5.112, 25.832], [4.12, 0.824, 19.544], [6.257, 8.289, 23.673], [8.334, 6.883, 23.428], [3.788, 8.02, 22.183], [4.802, 6.665, 25.172], [5.168, 10.422, 24.358], [9.922, 0.119, 19.696], [2.318, 6.641, 20.108], [8.012, 6.555, 21.329], [2.039, 9.802, 20.459], [8.728, -0.031, 21.922], [1.548, 10.171, 25.384], [2.84, 3.885, 16.926], [4.508, 8.21, 19.846], [5.869, 1.818, 13.544], [4.16, 9.788, 14.755], [7.228, 2.86, 9.551], [10.15, 4.02, 15.81], [1.505, 0.842, 18.084], [3.084, 3.012, 12.307], [10.417, 3.367, 10.074], [6.262, 0.886, 16.044], [8.726, 3.001, 20.087], [0.398, 1.304, 13.08], [6.808, 4.579, 13.136], [8.929, 10.638, 16.639], [4.273, 4.808, 19.624], [8.21, 7.985, 14.324], [6.205, 5.906, 17.723], [1.523, 7.074, 15.377]]}, "run_times": ["melt and quench of 2 cells with the learned potential PET-MAD, 64 runs (162 atoms): 3,650 to 7,437 s each on 4 vCPUs (AMD EPYC).", "r²SCAN relaxation, 106 runs (162 atoms): 187 to 972 s each on 16 vCPUs (AMD EPYC, Intel Xeon).", "HSE06 single point, 4 runs (162 atoms): 448 to 1,031 s each on 16 vCPUs (AMD EPYC, Intel Xeon).", "r²SCAN relaxation (162 atoms): 435 s on 16 vCPUs (AMD EPYC)."]}